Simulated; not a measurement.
{"formula": "C6H16ClN", "space_group": "P31c", "property": "effective masses", "method": {"name": "r²SCAN+rVV10 without spin–orbit coupling or phonons, as the bare bands' conductivity masses, averaged over each edge's carriers at 300 K", "program": "The DFT code and BoltzTraP2 26.3.1", "known_error": "We have no test on crystals of molecules or on bands as narrow as its electrons', whose masses depend strongly on the functional, and whose real carriers often hop as small polarons."}, "notes": ["A carrier's mass is the harmonic mean over directions.", "The distance to the next band is the least at one k-point, among the states within 0.1 eV of the edge.", "Values are capped at 50 mₑ. A heavier mass is only rough, and the interpolation's noise can make it far too light.", "Coordinates of k are in the reciprocal axes of the conventional cell.", "The remaining notes are on the crystal's structure and ground state.", "In a crystal of molecules, the gap in r²SCAN+rVV10 was typically 35 to 45% narrower than by G₀W₀ in our tests."], "values": {"electron_mass_mₑ": 3.8, "electron_masses_by_direction_mₑ": {"in the ab plane": 4.6, "along c": 2.8}, "electron_density_of_states_mass_mₑ": 5.8, "effective_density_of_conduction_states_at_300_K_per_cm3": 3.5e+20, "conduction_bottom_at": "Γ", "distance_to_the_next_conduction_band_eV": 0.53, "hole_mass_mₑ": 2.2, "hole_masses_by_direction_mₑ": {"in the ab plane": "over 50", "along c": 0.75}, "hole_density_of_states_mass_mₑ": 11, "effective_density_of_valence_states_at_300_K_per_cm3": 9.6e+20, "valence_top_at": "near k = (0.65, −0.3, 0.5)", "distance_to_the_next_valence_band_eV": 0.0}, "structure": {"cell": {"a": 8.152, "c": 6.898}, "sites": [["C", "6c", 0.1387, 0.3154, 0], ["C", "6c", 0.178, 0.7017, 0.1111], ["H", "2b", "1/3", "2/3", 0.8928], ["H", "6c", 0.0011, 0.3034, 0.0272], ["H", "6c", 0.0441, 0.5705, 0.0896], ["H", "6c", 0.0526, 0.8689, 0.0456], ["H", "6c", 0.1655, 0.8335, 0.8443], ["H", "6c", 0.1988, 0.7294, 0.2667], ["N", "2b", "1/3", "2/3", 0.0455], ["Cl", "2b", "1/3", "2/3", 0.5988]], "relaxed_in": "r²SCAN+rVV10", "starting_structure": "a measured one from the Crystallography Open Database"}, "ground_state": {"method": "r²SCAN+rVV10", "program": "dft", "energy_above_hull_meV_per_atom": 76, "magnetic_order": "none"}, "notes_on_the_results": {"notes": ["Holes, whose edge lies at a point near k = (0.65, −0.3, 0.5): 72 mₑ in the ab plane and 0.75 along c, with a harmonic mean of 2.22. Their density-of-states mass, with all bands and valleys, is 11.4 mₑ. Two bands meet at the edge, to within 5 meV."]}, "run_times": {"this_property": ["r²SCAN+rVV10 single point with band energies, 6 runs (48 atoms, 36 k-points): from 7 s (bands at 2 k-points) to 40 s (bands at 320 k-points) on 16 vCPUs (AMD EPYC), summing to 2.1 min.", "BoltzTraP2, band interpolation and Boltzmann transport (48 atoms, 8 bands, 382 irreducible k-points): 6 s on 4 vCPUs (AMD EPYC).", "Together these used 35 vCPU-minutes."]}}